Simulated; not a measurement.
{"formula": "ZnGeAs2", "space_group": "I-42d", "property": "the elastic constants, and the bulk, shear and Young's moduli, in HSE06+D3", "method": {"name": "small strains in HSE06, starting from the crystal as relaxed in HSE06+D3", "program": "dft", "run_in": "HSE06+D3", "as_run": ["The DFT code strained the relaxed crystal in HSE06+D3. Its stresses are corrected for a coarse k-mesh by runs of r²SCAN+rVV10."], "in_general": "The crystal is relaxed in HSE06, with D3 dispersion if its ground state is in HSE06+D3 or has layers, chains or molecules, and strained slightly along each independent direction, in its magnetic order. Each cell's atoms are relaxed on a coarse k-mesh, and r²SCAN's change of stress on a fine one corrects for that, except in magnetic, correlated or nearly gapless insulators. The moduli are Hill's means at 0 K. The DFT code relaxes the crystal and each strained cell's atoms, and gives the stresses. Our own scripts combine them and fit the constants."}, "notes": ["The DFT code strained the relaxed crystal in HSE06+D3. Its stresses are corrected for a coarse k-mesh by runs of r²SCAN+rVV10."], "structure": {"cell": {"a": 5.621, "c": 11.054}, "sites": [["Zn", "4a", 0, 0, 0], ["Ge", "4b", 0, 0, 0.5], ["As", "8d", 0.2528, 0.25, 0.125]], "relaxed_in": "HSE06+D3", "starting_structure": "a measured one from the Crystallography Open Database"}, "values": {"bulk_modulus_in_HSE06+D3_in_GPa": 77, "shear_modulus_in_HSE06+D3_in_GPa": 45, "Young's_modulus_in_HSE06+D3_in_GPa": 114}, "notes_on_the_results": {"notes": ["Elastic constants in GPa (atoms relaxed under strains of about 1%, x along a and y in the plane of a and b): C₁₁ = 118, C₁₂ = 55.7, C₁₃ = 57.2, C₃₃ = 117, C₄₄ = 59.8, C₆₆ = 58.2.", "A polycrystal, by Hill's mean: bulk modulus 76.9 GPa, shear modulus 45.3 GPa, Young's modulus 114 GPa, Poisson's ratio 0.25.", "Held at the hybrid's lattice and not its own, and with its atoms relaxed, r²SCAN+rVV10 gives a bulk modulus of 79.2 GPa and a shear modulus of 45.0 GPa."]}, "run_times": {"this_calculation": ["r²SCAN+rVV10 relaxation in a fixed cell for the elastic constants, 5 runs (8 atoms, 288 k-points): from 50 s to 3.1 min (both of those: 5 steps) on 16 vCPUs (Intel Xeon), summing to 8.2 min.", "HSE06+D3 relaxation in a fixed cell for the elastic constants, 4 runs (8 atoms, 75 k-points, 2 steps): 76 s to 2.6 min each on 16 vCPUs, summing to 7.7 min.", "r²SCAN+rVV10 single point for the elastic constants, 6 runs (8 atoms): from 14 s (75 k-points) to 25 s (288 k-points) on 4 vCPUs (Intel Xeon), summing to 1.9 min.", "r²SCAN+rVV10 single point for the elastic constants, 2 runs (8 atoms, 288 k-points): 9 to 16 s each on 16 vCPUs.", "Together these used 4.5 vCPU-hours."]}}